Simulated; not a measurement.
{"formula": "Li2BeF4", "space_group": "R-3", "property": "lattice thermal conductivity", "of": {"temperature_K": 300}, "method": {"name": "the phonons' Boltzmann equation with three-phonon, four-phonon and isotope scattering, and wave-like tunnelling between branches, on forces from r²SCAN", "program": "The DFT code, phono3py 4.13 and FourPhonon 1.3, with our own scripts for the force constants", "known_error": "In our test of r²SCAN near 300 K on 44 crystals that are bonded in three dimensions, it lay typically 13% above single crystals' measured values and 50% above polycrystals', and one in ten was off by a factor of 2."}, "notes": ["The conductivity is a mean over directions, for the perfect lattice as it is at 0 K, whether or not that survives to this temperature.", "The force constants were fitted to the forces in 48 randomly displaced supercells, with Born charges found by perturbation theory with r²SCAN.", "The strongest bonds set the cubic forces' share, which says little of a loosely held atom.", "The carriers' medians are weighted by the heat that each mode carries, and that of the free path needn't be the product of the other two. These medians follow whichever modes still carry the heat, so more scattering can raise them.", "Branches are counted from the lowest at each wavevector.", "The phonons' mesh has 135 wavevectors, and a listed mode's share of the heat is that of all its equivalent wavevectors together. The modes nearest Γ also stand for the longer waves that the mesh misses, so their shares, and those of the lowest frequencies, depend on the mesh. The four-phonon rates are sampled at random, so the lifetime and share of a mode that is scattered mostly that way can be far off.", "Tunnelling between branches is in the conductivity, and is left out of the shares of the heat and of the medians.", "An element's sites are numbered in the order in which the structure lists them.", "Wavevectors q are in the reciprocal axes of the conventional cell. After ≡ comes the shortest equivalent one.", "The remaining notes are on the crystal's structure and ground state.", "The gap of a halide in r²SCAN is typically 25 to 35% too narrow, by our tests."], "values": {"conductivity_W_per_m_K": 3.5, "conductivity_by_axis_W_per_m_K": {"a": 3.2, "b": 3.2, "c": 4.3}, "isotopically_pure_conductivity_W_per_m_K": 3.6, "conductivity_in_100_nm_grains_W_per_m_K": 2.8, "conductivity_by_axis_within_one_100_nm_grain_W_per_m_K": {"a": 2.5, "b": 2.5, "c": 3.4}, "frequency_below_which_heat_is_carried_in_100_nm_grains_cm-1": {"50%": 62, "90%": 187}, "percent_of_heat_by_the_lowest_three_branches_in_100_nm_grains": 64, "lattice_thermal_diffusivity_mm2_per_s": 1.3, "isochoric_heat_capacity_MJ_per_m3_K": 2.81, "heat_carriers": {"median_free_path_nm": 26, "median_speed_km_per_s": 2.7, "median_lifetime_ps": 8.4, "percent_of_heat_capacity_that_carries_half_the_heat": 0.71}, "frequency_below_which_heat_is_carried_cm-1": {"50%": 55, "90%": 156}, "percent_of_heat_by_frequency_cm-1": {"0 to 50": 38, "50 to 100": 41, "100 to 150": 10, "150 to 200": 4, "200 to 250": 1, "250 to 300": 2, "over 300": 4}, "percent_of_heat_by_branch": {"1": 26, "2": 31, "3": 15, "4": 2, "5": 1, "6": 1, "7 to 126": 23}, "modes_that_carry_the_most_heat": [{"branch": 2, "at": "q = (1/3, 0, 0)", "equivalent_wavevectors": 6, "frequency_cm-1": 27, "speed_km_per_s": 2.8, "lifetime_ps": 27, "percent_of_heat": 6.1}, {"branch": 1, "at": "q = (1/3, 0, 0)", "equivalent_wavevectors": 6, "frequency_cm-1": 26, "speed_km_per_s": 2.7, "lifetime_ps": 28, "percent_of_heat": 5.7}, {"branch": 3, "at": "q = (1/3, 0, 0)", "equivalent_wavevectors": 6, "frequency_cm-1": 55, "speed_km_per_s": 5.0, "lifetime_ps": 8.0, "percent_of_heat": 5.7}, {"branch": 2, "at": "q = (0, 1/3, 1/5)", "equivalent_wavevectors": 6, "frequency_cm-1": 42, "speed_km_per_s": 3.2, "lifetime_ps": 17, "percent_of_heat": 4.0}, {"branch": 3, "at": "q = (0, 0, 1/5)", "equivalent_wavevectors": 2, "frequency_cm-1": 51, "speed_km_per_s": 6.3, "lifetime_ps": 14, "percent_of_heat": 4.0}, {"branch": 2, "at": "q = (1/3, 0, 1/5)", "equivalent_wavevectors": 6, "frequency_cm-1": 41, "speed_km_per_s": 3.2, "lifetime_ps": 16, "percent_of_heat": 3.8}, {"branch": 1, "at": "q = (0, 1/3, 1/5)", "equivalent_wavevectors": 6, "frequency_cm-1": 34, "speed_km_per_s": 2.8, "lifetime_ps": 17, "percent_of_heat": 3.0}, {"branch": 1, "at": "q = (1/3, 0, 1/5)", "equivalent_wavevectors": 6, "frequency_cm-1": 33, "speed_km_per_s": 2.7, "lifetime_ps": 18, "percent_of_heat": 3.0}], "heat_capacity_weighted_anharmonic_linewidth_percent_of_frequency": 2.2, "cubic_forces_at_classical_thermal_displacements_percent_of_harmonic": 21, "four_phonon_percent_of_heat_carrying_phonons_scattering": 20, "tunnelling_percent_of_conductivity": 19}, "structure": {"cell": {"a": 13.257, "c": 8.856}, "sites": [["Li", "18f", 0.0168, 0.2078, 0.0851], ["Li", "18f", 0.0209, 0.2148, 0.4183], ["Be", "18f", 0.0157, 0.2122, 0.7504], ["F", "18f", 0.0057, 0.3237, 0.7512], ["F", "18f", 0.0762, 0.2046, 0.8963], ["F", "18f", 0.0827, 0.21, 0.6067], ["F", "18f", 0.1055, 0.2158, 0.2521]], "relaxed_in": "r²SCAN", "starting_structure": "a measured one from the Crystallography Open Database"}, "ground_state": {"method": "r²SCAN", "program": "dft", "energy_above_hull_meV_per_atom": 0, "magnetic_order": "none"}, "notes_on_the_results": {"notes": ["The conductivity would be 24% higher without four-phonon scattering, and unchanged in the relaxation-time approximation.", "Our own correction for the longest sound waves, which phono3py's mesh samples poorly, gives 14% of the conductivity.", "The grains' walls are taken to scatter every phonon. The conductivity in grains includes 0.69 W/(m K) of tunnelling, which was calculated again with the walls' scattering added to the modes' widths. The values by axis within one grain include tunnelling.", "Tunnelling isn't calculated again for the mean values without four-phonon scattering and with one isotope of each element, but is held at 0.68 W/(m K).", "By the fitted force constants, the lowest optical mode at Γ is 67 cm⁻¹, moving the atoms mostly perpendicular to c, with 88% of its kinetic energy on F (26% on F3 and 22% on F2); and the lowest mode of the waves that double the cell, at q = (0, 1/2, 1) ≡ (1/2, 1/2, 0), is 48 cm⁻¹, moving the atoms mostly perpendicular to c, with 79% of its kinetic energy on F (22% on F3 and 20% on F4) and 12% on Li. A mode can be low because its atoms are heavy, so these shares needn't show which atom is held most loosely.", "A separate calculation of its harmonic spectrum, by frozen waves, found no imaginary mode at its own wavevectors."]}, "run_times": {"this_property": ["Drawing of randomly displaced supercells: 5 s on 4 vCPUs (AMD EPYC).", "r²SCAN single point, 52 runs: from 7 s (168 atoms, 2 k-points) to 44 s (210 atoms, 2×2×2 k-mesh) on 16 vCPUs (AMD EPYC), summing to 13 min.", "r²SCAN DFPT permittivity and Born charges with their ground state (42 atoms, 3×3×3 k-mesh, further k-points of its own for the field's response): 17 s on 16 vCPUs (AMD EPYC).", "phono3py and FourPhonon, phonon Boltzmann transport with three-phonon scattering and randomly sampled four-phonon processes, after a fit of force constants to given forces (42 atoms, 135 three-phonon q-points): 12 min on 16 vCPUs (AMD EPYC).", "Together these used 6.7 vCPU-hours."]}}